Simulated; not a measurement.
{"material": "bilayer YAgP₂Se₆", "family": "van der Waals bilayers", "design": {"layer": "YAgP2Se6"}, "joint": "bilayer YAgP₂Se₆", "method": "Two layers in vacuum, at 0 K, with their atoms and lattice relaxed in r²SCAN+rVV10 (PAW, 500 eV, and 700 eV for the lattice). They are also pressed up to 1.2 Å closer and relaxed again, and the lower minimum is kept. Stiffnesses are those between the layers' centres of mass, with each plane of atoms free to move as a whole, and that for shear is the mean of two directions. The parted layers keep the joint's lattice. Where a crystal has two unlike gaps that alternate, only one is calculated. Band gaps are found on a k-mesh, where any spin–orbit shift is r²SCAN's, and any shift to HSE06 is interpolated from a mesh that may be coarser. Energies and forces have no spin–orbit coupling or dipole correction. No other stacking, magnetic order or charge-density wave is sought.", "check_against_measurements": {"summary": "Against the shear modes of few-layer graphene, hBN and 18 stacks of chalcogenides, measured by Raman scattering or pump and probe, the mean shear stiffness was 38% off in a change between two of them, and it met the check's bar only without Bi₂Te₃ (Zhao et al., 2014), which had been set aside beforehand. It was too low in every case, and by 26 to 62% in the tellurides, among them MnBi₂Te₄ (Bartram et al., 2022), the only magnet or ternary, and one crystal's softer direction was threefold off (Froehlicher et al., 2017). Against breathing modes the normal stiffness was too low in 17 of 20 crystals, and most of its error is from Bi₂Te₃ and MnBi₂Te₄, whose measurements others contradict. The gap was 0.15 Å wider on average than 26 bulk crystals' (Crystallography Open Database), or 0.08 Å without the four whose outermost atoms are pnictogens. The work of separation missed its bar, and at 0.19 J/m² off in a change did no better than predicting none.", "properties": {"shear stiffness": {"bar": "met", "least_change_taken_as_resolved": "40%"}, "normal stiffness": {"bar": "missed, with an error in a change of 76% on all 20 crystals, against a bar of 28%, and 104% for predicting no change", "least_change_taken_as_resolved": "80%"}, "gap between the layers": {"bar": "missed, with an error in a change of 0.33 Å, against a bar of 0.15, and 0.64 for predicting no change", "least_change_taken_as_resolved": "0.35 Å"}}, "failed": {"work of separation": "an error in a change of 0.19 J/m², against a bar of 0.10 and 0.19 for predicting no change"}}, "start": "The layers began as they lie in a library's structure of the crystal, which a learned potential had relaxed. The library doesn't list that structure as measured. Their gap began at 4.01 Å. Once relaxed, they were pressed 1.2 Å closer and relaxed again, which led to the same energy, within 0.002 J/m².", "spins": "The calculation has no spin polarisation.", "k_mesh": [10, 10], "values": {"normal_stiffness_GPa_per_nm": 41.1, "breathing_mode_per_cm": 26.6, "breathing_mode_share_of_rigid_motion": 0.98, "shear_stiffness_GPa_per_nm": 17.5, "shear_modes_per_cm": [17.5, 17.5], "gap_between_outermost_nuclei_angstrom": 3.153, "nearest_atoms": "Se–Se", "nearest_distance_angstrom": 3.83, "work_of_separation_J_per_m2": 0.251, "rigid_pull_angstrom_and_J_per_m2": [[-0.3585, 0.04], [-0.1785, 0.0084], [0.0015, 0.0], [0.1815, 0.0063], [0.3615, 0.0212], [0.5415, 0.0405], [0.7215, 0.0615], [0.9015, 0.0823], [1.0815, 0.1019]], "one_layer_as_it_lies_in_the_joint": {"method": "HSE06 plus r²SCAN's spin–orbit shift", "band_gap_eV": 2.51}, "bilayer": {"method": "HSE06 plus r²SCAN's spin–orbit shift", "band_gap_eV": 2.47}}, "structure_before_relaxing": {"lattice_angstrom": [[6.6676, 0.0, 0.0], [-3.3338, 5.7743, 0.0], [0.0, 0.0, 25.92]], "symbols": ["Y", "Ag", "P", "P", "Se", "Se", "Se", "Se", "Se", "Se", "Y", "Se", "Se", "P", "Se", "Se", "Ag", "P", "Se", "Se"], "positions_angstrom": [[0.0, 0.0, 9.146], [0.0, 3.85, 9.146], [3.334, 1.925, 8.006], [3.334, 1.925, 10.285], [1.225, 1.886, 10.957], [4.354, 3.77, 10.957], [2.313, 3.77, 7.334], [4.422, 0.118, 10.957], [5.442, 1.886, 7.334], [2.246, 0.118, 7.334], [0.0, 0.0, 16.774], [2.109, 3.889, 14.963], [1.088, 5.656, 18.586], [0.0, 3.85, 15.635], [-2.109, 3.889, 18.586], [-1.088, 5.656, 14.963], [3.334, 1.925, 16.774], [0.0, 3.85, 17.914], [1.021, 2.004, 18.586], [-1.021, 2.004, 14.963]], "layer": [0, 0, 0, 0, 0, 0, 0, 0, 0, 0, 1, 1, 1, 1, 1, 1, 1, 1, 1, 1]}, "structure": {"lattice_angstrom": [[6.5987, 0.0, 0.0], [-3.2994, 5.7147, 0.0], [0.0, 0.0, 25.92]], "symbols": ["Y", "Ag", "P", "P", "Se", "Se", "Se", "Se", "Se", "Se", "Y", "Se", "Se", "P", "Se", "Se", "Ag", "P", "Se", "Se"], "positions_angstrom": [[0.0, 0.0, 9.518], [0.0, 3.81, 9.763], [3.299, 1.905, 8.447], [3.299, 1.905, 10.706], [1.216, 1.81, 11.383], [4.259, 3.757, 11.383], [2.208, 3.688, 7.807], [4.424, 0.148, 11.383], [5.389, 1.959, 7.807], [2.301, 0.068, 7.807], [0.0, 0.0, 16.4], [2.083, 3.905, 14.536], [0.998, 5.647, 18.111], [0.0, 3.81, 15.213], [-2.09, 3.756, 18.111], [-1.124, 5.566, 14.536], [3.299, 1.905, 16.156], [0.0, 3.81, 17.472], [1.092, 2.027, 18.111], [-0.959, 1.958, 14.536]], "layer": [0, 0, 0, 0, 0, 0, 0, 0, 0, 0, 1, 1, 1, 1, 1, 1, 1, 1, 1, 1]}, "run_times": ["r²SCAN+rVV10 relaxation of the lattice in the DFT code, 2 runs (20 atoms): 311 to 634 s each on 16 vCPUs (AMD EPYC).", "r²SCAN+rVV10 relaxation, 3 runs (10 to 20 atoms): 16 to 134 s each on 16 vCPUs (AMD EPYC).", "r²SCAN+rVV10 single points, 9 runs (20 atoms): 149 to 1,381 s each on 16 vCPUs (AMD EPYC, Intel Xeon).", "r²SCAN+rVV10 band edges, 4 runs (10 to 20 atoms): 7 to 20 s each on 16 vCPUs (AMD EPYC, Intel Xeon).", "r²SCAN spin–orbit band edges (10 atoms): 60 s on 16 vCPUs (AMD EPYC).", "HSE06 band edges, 2 runs (10 to 20 atoms): 53 to 106 s each on 16 vCPUs (AMD EPYC, Intel Xeon).", "r²SCAN spin–orbit band edges (20 atoms): 58 s on 60 vCPUs (AMD EPYC)."]}